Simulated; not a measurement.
{"formula": "AgAuIn2O4", "space_group": "P-6m2", "property": "point defect", "of": {"defect": "interstitial H"}, "method": {"name": "HSE06 supercell at one k-point, with the atoms held where r²SCAN left them after a search in PBEsol, and corrected for its size", "program": "VASP 6.6.1, with our DFT code for the band gap and the permittivities, and pydefect 0.10.1 for the correction", "known_error": "Hydrogen's levels were 0.09 eV from measured ones on average in eight semiconductors; those tests had no host whose gap r²SCAN closes."}, "notes": ["Charges from +1 to −1 were calculated, in a supercell of 72 atoms whose images lie 9.9 Å apart. There, at one mean-value k-point, away from Γ, VASP relaxed 13 defect structures with PBEsol, and then, with r²SCAN, the best at each charge that the defect held. A relaxation stops, often at its first step in the second functional, once it is predicted to gain under 4 meV more in the first or 8 meV in the second, and that gain is counted. One that runs out of steps may have up to 50 meV left. The size correction (after Kumagai and Oba) uses a static permittivity of 7.4 to 8.8 by axis, from our DFT code's perturbation theory with r²SCAN. That functional gives this crystal next to no gap, so the permittivity is a rough one, from a coarse k-mesh that avoids the points of high symmetry, and with the response to a field in HSE06.", "A shallow level's depth isn't the hybrid's own, since the model takes its mass and permittivity from the study in r²SCAN.", "The remaining notes are on the crystal's structure and ground state.", "r²SCAN puts Cu's and Ag's filled d levels too high, so such a compound's gap is typically 0.8 to 1.5 eV too narrow, and can close."], "caution": "Some of these results are doubtful; see the notes after them.", "structure": {"cell": {"a": 3.301, "c": 12.506}, "sites": [["Ag", "1a", 0, 0, 0], ["Au", "1d", "1/3", "2/3", 0.5], ["In", "2i", "2/3", "1/3", 0.2519], ["O", "2g", 0, 0, 0.1667], ["O", "2h", "1/3", "2/3", 0.336]], "relaxed_in": "r²SCAN", "starting_structure": "a calculated one from the Open Quantum Materials Database"}, "values": {"host_band_gap_eV": 0.73, "stable_charges": [1, 0], "transition_levels": [{"charges": "+1/0", "above_valence_band_eV": 0.66, "below_conduction_band_eV": 0.07, "kind": "shallow donor"}]}, "ground_state": {"method": "r²SCAN", "program": "our DFT code", "energy_above_hull_meV_per_atom": 19, "magnetic_order": "none"}, "notes_on_the_results": {"notes": ["VASP then ran HSE06 on two of the defect's structures and on the perfect cell, with the atoms held. Those are the states that were stable in r²SCAN or might become so, and the hybrid hasn't tested any other charge. The valence-band top is the perfect cell's highest level, moved by r²SCAN's step from its k-point to the true top, and the gap of 0.7 eV is HSE06's by our DFT code. Spin–orbit coupling is left out, and may narrow that gap by up to a few tenths of an eV.", "As the Fermi level rises through the gap, the defect's charge goes from +1 to 0. (+1/0) is shallow: no deeper state of its electron was found, and a hydrogen-like model with a calculated band mass of 0.36 free-electron masses binds it by roughly 0.071 eV. No negative state was found to be stable in the gap.", "Counting from the valence-band top, the study from r²SCAN's energies, in the same gap, has (+1/0) shallow, about 0.071 eV from the conduction-band bottom by a hydrogen-like model.", "At a charge of +1, it has 3 Au at 1.85 to 1.99 Å.", "In HSE06 some of the charge is in a band at a charge of 0, so that state is left out.", "These further numbers aren't settled. A state at a charge of 0 isn't counted, since some of the charge is in a band. If it is counted, then by HSE06's own states, at +1 and 0, (+1/0) lies 0.32 eV inside the conduction band. The energy of so spread an electron depends on the cell. At its one k-point, the perfect crystal's lowest empty level lies 0.67 eV above the conduction-band bottom, and the electron gains up to 0.12 eV by exchange with itself.", "Only its likeliest places were calculated, so a lower one may have been missed. With so narrow a gap in r²SCAN the bands are far from parabolic, so the band mass is rough, and so is a shallow level's depth. Only the nearest neighbours are listed, so longer bonds may be left out.", "In r²SCAN the crystal's bands meet or nearly do, so its step to the valence-band top is rough.", "The remaining notes are on the crystal's structure and ground state.", "Spin–orbit coupling takes the ground state's density of states at the Fermi level from 0.02 to 0.11 per eV per atom."]}, "run_times": {"this_property": ["Our DFT code, r²SCAN single point (8 atoms, 98 k-points): 6 s on 4 vCPUs (AMD EPYC).", "Our DFT code, HSE06 single point with band energies (8 atoms, 192 k-points, bands at 4 k-points): 58 s on 16 vCPUs (AMD EPYC).", "Our DFT code, HSE06 single point (8 atoms, 192 k-points): 23 s on 16 vCPUs (AMD EPYC).", "Our DFT code, r²SCAN single point with band energies (8 atoms, 243 k-points, bands at 4 k-points): 11 s on 4 vCPUs (AMD EPYC).", "Our DFT code, r²SCAN DFPT permittivity and Born charges with their ground state (8 atoms, 98 k-points): 4.7 min on 4 vCPUs (AMD EPYC).", "Our DFT code, HSE06 DFPT permittivity and Born charges with their ground state (8 atoms, 98 k-points): 16 min on 16 vCPUs (AMD EPYC).", "Our DFT code, r²SCAN DFPT Γ-point phonons with their ground state (8 atoms, 98 k-points): 22 min on 4 vCPUs (AMD EPYC).", "pydefect, finite-size charge corrections, 14 runs: 2 to 4 s each on 4 vCPUs (AMD EPYC), summing to 40 s.", "Its runs, timed or not, include those on the perfect crystal, and the semilocal search for the defect's structures."]}}